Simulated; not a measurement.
{"formula": "Mn(SO4)2", "space_group": "R3", "property": "band gap and magnetic moments under pressure", "method": {"name": "r²SCAN+U (U = 1.7 eV on Mn), from cells of slightly less and more volume with the shape and atoms relaxed, at 0 K", "program": "dft", "known_error": "In our tests of r²SCAN on nine mostly stiff crystals without moments, the gap's dE/d ln V was on average 1.0 eV from the measured one and its dE/dP 7 meV per GPa, though a soft crystal's error per GPa can be many times that, and those tests say nothing of a magnet's slopes."}, "notes": ["The remaining notes are on the crystal's structure and ground state.", "In our tests on oxides, the gap in r²SCAN with a U missed measured ones by 0.5 eV on average, and was about as often too wide as too narrow.", "r²SCAN+U can choose the wrong magnetic order, or give one to a crystal that really has none."], "caution": "The crystal's structure or ground state is in some doubt; see the notes after the results.", "values": {"gap_slope_with_pressure_meV_per_GPa": 94.9, "gap_slope_with_log_volume_eV": -5.05, "least_direct_gap_slope_with_log_volume_eV": -5.33, "log_moment_slope_with_log_volume": 0.71, "hydrostatic_bulk_modulus_GPa": 53.2}, "structure": {"cell": {"a": 7.958, "c": 22.226}, "sites": [["Mn", "3a", 0, 0, 0], ["Mn", "3a", 0, 0, 0.2018], ["Mn", "3a", 0, 0, 0.4939], ["S", "9b", 0.0082, 0.2835, 0.0993], ["S", "9b", 0.0439, 0.6706, 0.2646], ["O", "9b", 0.0693, 0.2179, 0.1543], ["O", "9b", 0.0424, 0.8228, 0.5403], ["O", "9b", 0.0321, 0.1997, 0.4362], ["O", "9b", 0.0905, 0.229, 0.0459], ["O", "9b", 0.0765, 0.5258, 0.4284], ["O", "9b", 0.1731, 0.7335, 0.9143], ["O", "9b", 0.1913, 0.7755, 0.3075], ["O", "9b", 0.1951, 0.7508, 0.616]], "relaxed_in": "r²SCAN+U (U = 1.7 eV on Mn)", "starting_structure": "a calculated one from the Materials Project"}, "ground_state": {"method": "r²SCAN+U", "program": "dft", "energy_above_hull_meV_per_atom": 47, "band_gap_eV": 0.97, "magnetic_order": "ferromagnetic"}, "notes_on_the_results": {"notes": ["With 2% less and more volume (steps of 0.02 in ln V), and the shape and atoms relaxed, in the same magnetic order, the pressure changes by +1.13 and −1.00 GPa, which is a bulk modulus of 53.2 GPa. Each 1% of volume changes a by 0.36% and c by 0.28%.", "The r²SCAN+U gap changes by +99 meV when squeezed and by −103 meV when stretched, so dE/d ln V is −5.05 eV and dE/dP is 94.9 meV per GPa.", "The least direct gap changes by +104 meV when squeezed and by −109 meV when stretched, so its dE/d ln V is −5.33 eV and its dE/dP is 100.2 meV per GPa.", "The integral of the spin density's size, which is 0.33 μB per atom, changes by −1.27% when squeezed and by +1.56% when stretched, so d ln m/d ln V is 0.71. The net moment doesn't change.", "The remaining notes are on the crystal's structure and ground state.", "The crystal's relaxation moved far from the starting structure."]}, "run_times": {"this_property": ["r²SCAN+U relaxation in a fixed cell, 5 runs (33 atoms, 100 k-points, spin-polarised): from 73 s (2 steps) to 3.0 min (7 steps) on 16 vCPUs (Intel Xeon), summing to 10 min.", "r²SCAN+U single point with band energies, 3 runs (33 atoms, 100 k-points, spin-polarised): from 39 s (bands at 18 k-points) to 58 s (bands at 17 k-points) on 16 vCPUs (Intel Xeon), summing to 2.4 min.", "Together these used 3.4 vCPU-hours."]}}